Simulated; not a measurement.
{"material": "amorphous SiO₂/largely crystalline HfO₂ with an oxide layer of 75% Ba and 25% Mg", "family": "dipole layers between amorphous silica and largely crystalline hafnia", "design": {"dopant": "Ba", "codopant": "Mg", "share": 25}, "added_cations_1e14_per_cm2": {"Ba": 5.44, "Mg": 1.81}, "method": "Learned potentials made this structure. NEP89 quenched the two films, and PET-MAD relaxed them, and then, with every mass set to 25 u, melted the middle of the stack at 5000 K, held it at 3200 K for 4.5 ps, cooled it to 1400 K in 9 ps and then to 100 K, and relaxed it. r²SCAN at 500 eV (PAW, Γ point, dipole correction) then relaxed it for up to 12 steps, towards 0.12 eV/Å. Atoms tagged 0 stayed where the potentials put them, and those tagged 2 moved as one body. The undoped stacks' and crystalline oxides' values were calculated beforehand in the DFT code, with the same PAW files. A threshold shift is the vacuum step of a blank, which is the same stack with a layer of HfO₂, less this stack's.", "check_against_measurements": "This method missed its check: for six elements, differences between mean shifts were 0.32 V off, where 0.25 was allowed and predicting no change gives 0.44. That supports a large change's direction, and not its size. The other quantities are unchecked. No measured shift was compared for Ba.", "limits": "There is no silicon channel, gate metal or fixed charge, and the layer was put at the interface by hand. The potentials have no explicit long-range electrostatics. PET-MAD's energies favour large dipoles more than r²SCAN's do, so it probably exaggerates differences between layers. The slab's free faces can set its gap. The melt's height is fixed by an assumed volume for each oxide, which the added thickness mostly repeats.", "note": "This is one small glass. Its step scatters from glass to glass by 0.6 to 1.2 V, depending on the layer, so only the mean of many is a prediction. A state's shares are as the DFT code divides it among the atoms, and another division would give other shares.", "zero_of_the_shifts": "The blank only adds HfO₂ to HfO₂, which should shift nothing, yet its vacuum step lies 0.26 ± 0.05 V from that of the stack with no layer, for an unknown cause. So the zero of these shifts is unsure by about that much, and those from the blank were mostly more negative than the measured ones.", "threshold_shift_of_all_cells_V": {"mean": -1.314, "standard_error": 0.082, "cells": 126, "mean_from_the_stack_with_no_layer": -1.048}, "r2SCAN": {"vacuum_step_hafnia_less_silica_eV": -0.871, "slab_gap_eV": 3.9, "highest_filled_state_shares": {"O": 0.93, "Si": 0.0, "Hf": 0.06, "Ba": 0.01, "Mg": 0.0}, "lowest_empty_state_shares": {"O": 0.49, "Si": 0.05, "Hf": 0.04, "Ba": 0.32, "Mg": 0.1}, "threshold_shift_V": -0.984, "largest_force_left_eV_per_angstrom": 0.085, "dopants": {"Ba": {"effective_coordination_number": 5.79, "oxygen_bond_angstrom": 2.731, "share_of_its_oxygens_on_Si": 0.5, "share_of_its_oxygens_on_Hf": 0.62}, "Mg": {"effective_coordination_number": 3.87, "oxygen_bond_angstrom": 1.987, "share_of_its_oxygens_on_Si": 0.5, "share_of_its_oxygens_on_Hf": 0.5}}, "Si_O_Si_bridges": 42, "oxygens_on_one_Si": 12, "O_O_bonds": 0}, "structure_from_the_learned_potentials": {"cell_angstrom": [10.5, 10.5, 29.0], "elements": "O O O O O O O O O O Si O O Si O Si O Si Si Si O O Si O Si Si O O O O O O O O O Si Si Si Si O O O O Si Si Si Si O O O O O O Si O Si Si Si O Si Si O O O Si O O O O O O O Hf O O Hf O O O Hf Hf O Hf O Hf Hf Hf Hf O Hf O O Hf O O O Hf Hf Hf O O O O O O O O O O O O Hf Hf O Hf Hf O O O Hf O O Hf O O O O O Hf O O O O O O Hf O O Hf O O O O Hf Ba Mg Ba O O O Ba Ba Ba O O Ba O O Mg O", "tags": "0000001010011001100101110011100000010111111100110101001010111010101111111112112222111122112121221122222111122212112212111111212121221221221122221111111111111111", "positions_angstrom": [[5.554, 1.892, 6.076], [6.562, 4.452, 5.568], [10.26, 9.547, 7.514], [0.335, 1.472, 8.632], [4.855, 10.169, 7.441], [3.696, 0.195, 5.1], [9.802, 7.001, 12.579], [0.95, 10.071, 5.187], [2.404, 1.379, 12.089], [6.982, 8.707, 7.542], [5.445, 3.518, 6.37], [4.996, 10.092, 12.295], [7.246, 0.815, 11.782], [2.313, 3.588, 6.004], [0.058, 5.784, 7.779], [3.443, 7.418, 9.403], [2.517, 5.808, 12.675], [0.138, 5.9, 6.165], [1.889, 1.726, 8.236], [4.921, 9.044, 11.07], [4.656, 7.613, 8.346], [2.07, 7.281, 8.585], [5.531, 1.459, 15.258], [7.812, 3.636, 9.574], [2.177, 0.62, 5.56], [10.296, 10.442, 8.842], [7.982, 3.607, 12.528], [4.899, 1.9, 11.078], [9.435, 2.255, 10.977], [8.821, 9.131, 5.483], [3.919, 3.954, 5.912], [5.776, 3.847, 7.96], [0.394, 7.495, 5.815], [2.238, 0.575, 7.168], [6.264, 9.827, 5.3], [5.698, 1.101, 12.22], [7.304, 8.705, 5.928], [3.284, 2.147, 10.983], [0.826, 6.362, 9.06], [4.216, 0.478, 15.554], [8.822, 0.114, 9.628], [6.356, 5.635, 10.031], [3.448, 8.69, 10.473], [2.633, 5.277, 11.186], [7.601, 5.665, 6.01], [6.919, 4.729, 8.764], [8.764, 0.758, 11.127], [5.456, 7.66, 11.702], [7.612, 5.646, 7.633], [3.709, 6.086, 10.264], [9.173, 5.46, 5.564], [9.688, 0.012, 12.24], [2.057, 3.175, 7.551], [10.387, 9.056, 5.971], [0.825, 9.84, 9.896], [5.102, 0.3, 5.956], [6.615, 6.584, 11.332], [5.566, 8.991, 8.306], [1.32, 5.287, 10.175], [2.747, 0.536, 16.289], [8.557, 3.611, 11.018], [7.103, 7.134, 5.473], [6.973, 6.018, 12.79], [1.957, 2.213, 5.138], [9.377, 6.802, 11.034], [1.336, 4.87, 5.654], [5.829, 9.506, 9.818], [9.268, 5.128, 11.076], [3.084, 3.72, 11.296], [10.266, 7.304, 9.833], [2.879, 1.701, 9.496], [5.41, 1.839, 13.623], [10.255, 5.417, 16.164], [8.571, 6.23, 15.082], [8.553, 4.68, 19.717], [1.319, 7.204, 22.368], [3.05, 6.527, 18.042], [10.025, 6.779, 17.813], [8.318, 5.838, 23.844], [10.069, 4.538, 23.472], [4.821, 1.954, 22.371], [4.821, 5.835, 23.84], [10.04, 6.111, 19.741], [4.748, 6.645, 20.148], [1.488, 2.994, 18.337], [8.887, 5.278, 13.363], [6.567, 9.787, 23.47], [6.571, 4.542, 23.471], [2.964, 1.251, 17.814], [6.633, 0.5, 19.776], [6.567, 8.315, 22.078], [0.922, 4.528, 19.476], [1.318, 1.953, 22.372], [1.32, 6.937, 20.292], [1.317, 8.644, 23.893], [8.317, 0.585, 23.847], [4.505, 7.904, 18.245], [9.962, 0.51, 19.674], [10.067, 9.789, 23.471], [3.07, 3.064, 22.086], [10.069, 3.065, 22.084], [8.316, 8.644, 23.89], [4.822, 3.395, 23.897], [10.315, 4.3, 14.334], [5.507, 9.658, 18.882], [8.291, 9.944, 19.398], [1.128, 4.014, 16.7], [4.815, 0.585, 23.842], [10.069, 8.314, 22.081], [3.069, 8.316, 22.08], [1.004, 6.932, 15.659], [8.318, 7.203, 22.365], [2.829, 5.592, 19.705], [0.372, 9.677, 18.588], [4.818, 7.203, 22.366], [3.07, 4.538, 23.473], [1.417, 1.511, 20.106], [1.319, 5.834, 23.841], [4.911, 7.836, 16.282], [6.729, 5.856, 19.749], [9.704, 9.381, 15.851], [8.686, 4.037, 16.82], [0.546, 8.518, 16.951], [2.248, 9.487, 16.336], [8.32, 3.396, 23.897], [8.326, 7.102, 20.29], [10.066, 5.786, 21.885], [8.314, 1.874, 20.283], [8.319, 1.952, 22.372], [6.282, 4.228, 18.616], [1.318, 3.392, 23.9], [3.061, 0.537, 21.886], [3.308, 3.765, 18.857], [3.069, 5.788, 21.886], [10.064, 0.536, 21.887], [3.152, 0.371, 19.726], [4.818, 8.643, 23.894], [6.566, 0.537, 21.886], [8.135, 3.145, 18.531], [4.781, 1.567, 20.173], [1.316, 0.584, 23.845], [6.57, 5.787, 21.883], [6.571, 3.066, 22.083], [3.067, 9.79, 23.471], [9.552, 1.769, 15.465], [4.949, 2.775, 18.172], [3.18, 7.805, 14.48], [6.737, 1.686, 18.172], [1.667, 1.453, 15.549], [3.061, 9.069, 19.186], [7.418, 9.123, 17.112], [6.268, 5.356, 16.111], [8.306, 8.842, 13.688], [5.202, 2.837, 16.071], [6.93, 0.661, 15.38], [2.439, 3.461, 14.141], [6.445, 6.974, 18.179], [10.002, 2.013, 18.242], [1.028, 0.188, 11.521], [7.917, 7.492, 10.868]]}, "structure_after_r2SCAN": {"cell_angstrom": [10.5, 10.5, 29.0], "elements": "O O O O O O O O O O Si O O Si O Si O Si Si Si O O Si O Si Si O O O O O O O O O Si Si Si Si O O O O Si Si Si Si O O O O O O Si O Si Si Si O Si Si O O O Si O O O O O O O Hf O O Hf O O O Hf Hf O Hf O Hf Hf Hf Hf O Hf O O Hf O O O Hf Hf Hf O O O O O O O O O O O O Hf Hf O Hf Hf O O O Hf O O Hf O O O O O Hf O O O O O O Hf O O Hf O O O O Hf Ba Mg Ba O O O Ba Ba Ba O O Ba O O Mg O", "tags": "0000001010011001100101110011100000010111111100110101001010111010101111111112112222111122112121221122222111122212112212111111212121221221221122221111111111111111", "positions_angstrom": [[5.554, 1.892, 6.076], [6.562, 4.452, 5.568], [10.26, 9.547, 7.514], [0.335, 1.472, 8.632], [4.855, 10.169, 7.441], [3.696, 0.195, 5.1], [9.816, 6.829, 12.633], [0.95, 10.071, 5.187], [2.492, 1.27, 12.032], [6.982, 8.707, 7.542], [5.445, 3.518, 6.37], [5.066, 9.964, 12.3], [7.322, 0.692, 11.805], [2.313, 3.588, 6.004], [0.058, 5.784, 7.779], [3.457, 7.36, 9.404], [2.445, 5.57, 12.599], [0.138, 5.9, 6.165], [1.889, 1.726, 8.236], [4.946, 8.953, 11.062], [4.656, 7.613, 8.346], [2.097, 7.209, 8.576], [5.517, 0.95, 15.17], [7.836, 3.594, 9.482], [2.177, 0.62, 5.56], [10.296, 10.442, 8.842], [7.863, 3.541, 12.388], [4.985, 1.734, 11.033], [9.458, 2.209, 10.956], [8.821, 9.131, 5.483], [3.919, 3.954, 5.912], [5.776, 3.847, 7.96], [0.394, 7.495, 5.815], [2.238, 0.575, 7.168], [6.264, 9.827, 5.3], [5.765, 0.962, 12.202], [7.304, 8.705, 5.928], [3.381, 2.026, 10.923], [0.874, 6.272, 9.063], [4.224, -0.086, 15.361], [8.84, 0.063, 9.642], [6.371, 5.587, 10.039], [3.457, 8.617, 10.499], [2.665, 5.107, 11.101], [7.601, 5.665, 6.01], [6.919, 4.729, 8.764], [8.834, 0.704, 11.142], [5.494, 7.567, 11.661], [7.612, 5.646, 7.633], [3.721, 6.026, 10.257], [9.173, 5.46, 5.564], [9.766, -0.026, 12.259], [2.057, 3.175, 7.551], [10.387, 9.056, 5.971], [0.85, 9.829, 9.866], [5.102, 0.3, 5.956], [6.673, 6.511, 11.337], [5.566, 8.991, 8.306], [1.385, 5.091, 10.054], [2.733, -0.009, 16.058], [8.547, 3.54, 10.932], [7.103, 7.134, 5.473], [7.018, 5.971, 12.8], [1.957, 2.213, 5.138], [9.44, 6.677, 11.075], [1.336, 4.87, 5.654], [5.838, 9.469, 9.823], [9.317, 5.018, 11.018], [3.249, 3.604, 11.199], [10.399, 7.214, 9.944], [2.933, 1.624, 9.441], [5.454, 1.635, 13.628], [10.238, 4.849, 16.093], [8.533, 5.753, 15.134], [8.551, 4.025, 19.535], [1.293, 6.483, 22.199], [3.085, 5.815, 17.862], [10.0, 6.215, 17.685], [8.293, 5.117, 23.675], [10.043, 3.818, 23.304], [4.795, 1.234, 22.202], [4.795, 5.114, 23.671], [10.019, 5.474, 19.591], [4.73, 5.974, 19.994], [1.44, 2.349, 18.2], [8.899, 5.076, 13.334], [6.541, 9.067, 23.301], [6.546, 3.821, 23.302], [2.865, 0.621, 17.616], [6.63, -0.203, 19.585], [6.542, 7.594, 21.909], [0.875, 3.898, 19.281], [1.292, 1.232, 22.203], [1.309, 6.269, 20.126], [1.292, 7.923, 23.724], [8.291, -0.135, 23.678], [4.505, 7.236, 18.085], [9.948, -0.164, 19.509], [10.041, 9.068, 23.302], [3.044, 2.344, 21.917], [10.043, 2.344, 21.916], [8.29, 7.924, 23.721], [4.796, 2.674, 23.728], [10.277, 3.919, 14.178], [5.56, 8.959, 18.653], [8.3, 9.269, 19.189], [1.063, 3.345, 16.533], [4.79, -0.135, 23.674], [10.043, 7.594, 21.912], [3.043, 7.595, 21.912], [1.028, 6.33, 15.558], [8.292, 6.482, 22.196], [2.812, 4.93, 19.544], [0.442, 9.043, 18.464], [4.792, 6.482, 22.197], [3.044, 3.818, 23.304], [1.377, 0.874, 19.958], [1.294, 5.113, 23.672], [4.901, 7.234, 16.13], [6.716, 5.176, 19.598], [9.722, 8.866, 15.702], [8.672, 3.403, 16.675], [0.545, 7.944, 16.768], [2.206, 8.953, 16.122], [8.294, 2.675, 23.728], [8.292, 6.434, 20.128], [10.04, 5.065, 21.716], [8.296, 1.189, 20.116], [8.293, 1.232, 22.204], [6.274, 3.545, 18.504], [1.292, 2.672, 23.731], [3.036, -0.184, 21.717], [3.266, 3.081, 18.756], [3.043, 5.067, 21.717], [10.039, -0.184, 21.718], [3.089, -0.282, 19.54], [4.793, 7.922, 23.725], [6.54, -0.184, 21.717], [8.125, 2.475, 18.377], [4.751, 0.857, 19.982], [1.29, -0.136, 23.676], [6.545, 5.066, 21.714], [6.546, 2.345, 21.914], [3.042, 9.07, 23.302], [9.63, 1.267, 15.3], [4.938, 2.118, 18.126], [3.22, 7.399, 14.31], [6.738, 1.013, 18.014], [1.721, 0.906, 15.228], [3.088, 8.417, 19.011], [7.442, 8.367, 16.923], [6.238, 4.694, 15.99], [8.178, 8.742, 13.537], [5.158, 2.233, 16.095], [6.901, 0.112, 15.172], [2.372, 3.161, 14.086], [6.425, 6.27, 18.012], [9.992, 1.344, 18.068], [1.126, 0.021, 11.556], [7.99, 7.398, 10.868]]}, "run_times": ["melt and quench of 2 cells with the learned potential PET-MAD, 64 runs (160 atoms): 1,938 to 5,224 s each on 4 vCPUs (AMD EPYC, Intel Xeon).", "r²SCAN relaxation, 127 runs (160 atoms): 118 to 1,087 s each on 16 vCPUs (AMD EPYC, Intel Xeon).", "HSE06 single point, 4 runs (160 atoms): 480 to 941 s each on 16 vCPUs (AMD EPYC, Intel Xeon)."]}